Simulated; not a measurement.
{"formula": "K2FeF4", "space_group": "I4/mmm", "property": "band gap", "method": {"name": "HSE06, without phonons or spin–orbit coupling", "program": "dft", "known_error": "In our tests on 44 magnetic insulators of 3d metals, HSE06 missed the measured gap, mostly an edge of absorption, by 0.7 eV on average, and was usually too wide."}, "notes": ["Whether the gap is direct is judged in the zone of the magnetic cell, which is twice as large as the crystal's primitive cell and folds its bands.", "Excitations within a partly filled d shell can absorb light far below this gap.", "The remaining notes are on the crystal's structure and ground state.", "r²SCAN+U can choose the wrong magnetic order, or give one to a crystal that really has none."], "values": {"band_gap_eV": 3.58, "gap_type": "indirect, but nearly direct", "least_direct_gap_eV": 3.6, "sizes_of_the_largest_moments_within_atomic_spheres_μB": {"Fe": 3.44}}, "structure": {"cell": {"a": 4.175, "c": 12.849}, "sites": [["K", "4e", 0, 0, 0.3584], ["Fe", "2a", 0, 0, 0], ["F", "4c", 0, 0.5, 0], ["F", "4e", 0, 0, 0.1565]], "relaxed_in": "r²SCAN+U (U = 2.5 eV on Fe)", "starting_structure": "a calculated one from the Materials Cloud three-dimensional crystals database, as copied in the data set Massive Atomic Diversity"}, "ground_state": {"method": "r²SCAN+U", "program": "dft", "energy_above_hull_meV_per_atom": 0, "band_gap_eV": 3.04, "magnetic_order": "antiferromagnetic"}, "run_times": {"this_property": ["HSE06 single point with band energies (14 atoms, 36 k-points, bands at 3 k-points, spin-polarised): 27 s on 16 vCPUs (AMD EPYC)."]}}